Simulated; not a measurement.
{"formula": "Pd2NiAl", "space_group": "Fmmm", "property": "magnetocrystalline anisotropy and orbital moments", "method": {"name": "r²SCAN with spin–orbit coupling, in the projected form, by second variation, summed by tetrahedra", "program": "dft", "known_error": "On 20 ferromagnetic metals in our tests, given their measured structures and orders, it had the measured easy direction for 16 and the anisotropy constant within a factor of two for 10, but another order can reverse its sign. r²SCAN has no unique form for spins that can tilt. On 60 random magnets with small cells, in the DFT code but with smearing, older PAW data and coarser k-meshes, the spin–orbit part in its multicollinear form, which we trust less, differed from the projected form's by a median of 21%, and had the other sign for 6. In the projected form, second variation came within 10% of self-consistent runs for 56 of the 58 of those that had both."}, "notes": ["The anisotropy is for 0 K, and includes the dipolar energy. We haven't tested the orbital moments against measurements.", "An element's sites are numbered as they come in the structure.", "The remaining notes are on the crystal's structure and ground state.", "r²SCAN can give a metal moments that are too large, or that the real one lacks, and can choose the wrong order."], "caution": "Some of these results are doubtful; see the notes after them.", "values": {"anisotropy_constant_MJ_per_m3": 0.11, "anisotropy_energy_meV_per_magnetic_atom": 0.036, "easy_axis": "c", "hard_axis": "a", "direction_is_clear_of_the_k_point_error": true, "orbital_moments_μB": {"spins along c": {"Pd1": 0.002, "Ni": 0.062}, "spins along b": {"Pd1": 0.002, "Ni": 0.046}}}, "structure": {"cell": {"a": 6.858, "b": 7.847, "c": 7.929}, "sites": [["Pd", "8f", 0.25, 0.25, 0.25], ["Pd", "8g", 0.2099, 0, 0], ["Ni", "8h", 0, 0.2775, 0], ["Al", "8i", 0, 0, 0.2726]], "relaxed_in": "r²SCAN", "starting_structure": "a calculated one from the Alexandria database"}, "ground_state": {"method": "r²SCAN", "program": "dft", "energy_above_hull_meV_per_atom": 81, "magnetic_order": "antiferromagnetic", "kind_of_order_is_decided_in_this_method": false}, "notes_on_the_results": {"notes": ["In the calculated order, spins are parallel out to 3.46 Å, and opposed in all of the Ni–Ni pairs at 3.49 Å and in none at 3.99 Å. The real crystal's pattern can be another.", "Spin–orbit coupling is added to the collinear state by second variation. In r²SCAN the spin moments within atomic spheres are Pd1 ±0.05, Ni ±0.56 μB.", "The easiest direction is c. Spins along b cost 0.0363 meV per magnetic atom more, and along a, the hardest, 0.0976. The barrier between the first two is K = 0.109 MJ/m³, to within about 0.022 from the k-points and how they are summed.", "In meV per magnetic atom, the energy along b less that along c is made of +0.042 from spin–orbit coupling in second variation with smearing, −0.008 from removing the smearing and +0.003 from the dipolar fields between the atoms (without a sample's shape). Half the change in each element's spin–orbit energy is Pd +0.125, Ni −0.083, Al +0.000. That splits what two elements cause together equally between them, and would add up to the first part if second order were exact.", "Orbital moments are means over a site's atoms, projected on orthogonalised (Löwdin) atomic orbitals, in second variation, and positive where parallel to the atom's spin.", "The elements' parts nearly cancel, so second variation may be far off a self-consistent result.", "The dipolar part is summed over the spin density of the run without spin–orbit coupling. It leaves out each atom's field on itself, taking an atom to be all the points that lie nearest to it.", "In its projected form, r²SCAN sees the spin density only along the direction that is being tested, so a tilt of the spins away from that direction has no exchange field.", "The finest k-mesh has 1,960 points. The directions' energies are summed on it by tetrahedra, which have no smearing but converge more slowly with the k-mesh. The density, the spin and orbital moments and the elements' shares have a Gaussian smearing of 0.1 eV. The PAW data and the cutoff, of 528 eV, are the defaults of the DFT code.", "The remaining notes are on the crystal's structure and ground state.", "The magnetic order is undecided, since the lowest states are too close to rank with confidence."]}, "run_times": {"this_property": ["r²SCAN single point (16 atoms, 245 k-points, spin-polarised): 27 s on 8 vCPUs (Intel Xeon).", "NumPy and SciPy, dipolar sum over the spin density: 4 s on 8 vCPUs (Intel Xeon).", "r²SCAN single point with force-theorem magnetic anisotropy, continued from the converged state (16 atoms, 245 k-points, 1,960-point k-mesh for the non-self-consistent bands, spin-polarised): 4.9 min on 8 vCPUs (Intel Xeon).", "Together these used 43 vCPU-minutes."]}}